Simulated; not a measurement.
{"formula": "Ba2FeTiO6", "space_group": "P3m1", "property": "plasma frequency and Fermi velocity", "method": {"name": "r²SCAN+U (U = 2.5 eV on Fe and 1.4 eV on Ti)", "program": "The DFT code and BoltzTraP2 26.3.1", "known_error": "In our tests on 28 metals, its plasma frequencies missed the measured ones by 13% in the median and were mostly too high, most of all in the magnets Fe and FeSn, at 1.7 and 2.6 times the measured."}, "notes": ["BoltzTraP2 interpolated the bands from 183 irreducible k-points. The sums over the Fermi surface are at 300 K, without spin–orbit coupling. The plasma frequency is Drude's, unscreened. All electrons are taken to have one mean free path λ, which isn't calculated. Correlations that make electrons heavier are left out.", "These figures depend on the U, and this method can leave a real Mott insulator metallic.", "These are the figures of the magnetic order that is given, and can change much with that order.", "The remaining notes are on the crystal's structure and ground state.", "r²SCAN+U can choose the wrong magnetic order, or give one to a crystal that really has none."], "caution": "Some of these results are doubtful; see the notes after them.", "values": {"plasma_frequency_eV": 0.31, "rms_fermi_velocity_1e5_m_per_s": 0.53, "resistivity_times_mean_free_path_1e-16_ohm_m2": 336, "lowest_plasma_frequency_eV": 0.05, "highest_plasma_frequency_eV": 0.38, "resistivity_times_mean_free_path_along_best_axis_1e-16_ohm_m2": 230, "resistivity_times_mean_free_path_along_worst_axis_1e-16_ohm_m2": null, "spin_polarisation_of_current_percent": 100}, "structure": {"cell": {"a": 5.695, "c": 14.006}, "sites": [["Ba", "1a", 0, 0, 0], ["Ba", "1a", 0, 0, 0.3182], ["Ba", "1b", "1/3", "2/3", 0.4997], ["Ba", "1b", "1/3", "2/3", 0.8108], ["Ba", "1c", "2/3", "1/3", 0.1604], ["Ba", "1c", "2/3", "1/3", 0.6538], ["Fe", "1a", 0, 0, 0.566], ["Fe", "1a", 0, 0, 0.7563], ["Fe", "1b", "1/3", "2/3", 0.2533], ["Ti", "1b", "1/3", "2/3", 0.0597], ["Ti", "1c", "2/3", "1/3", 0.4054], ["Ti", "1c", "2/3", "1/3", 0.9037], ["O", "3d", 0.1477, 0.8523, 0.6517], ["O", "3d", 0.1838, 0.8162, 0.1626], ["O", "3d", 0.4998, 0.5002, 0.9919], ["O", "3d", 0.5032, 0.4968, 0.3317], ["O", "3d", 0.8293, 0.1707, 0.83], ["O", "3d", 0.8374, 0.1626, 0.4924]], "relaxed_in": "r²SCAN+U (U = 2.5 eV on Fe and 1.4 eV on Ti)", "starting_structure": "a calculated one from the Materials Project"}, "ground_state": {"method": "r²SCAN+U", "program": "dft", "energy_above_hull_meV_per_atom": 32, "magnetic_order": "ferrimagnetic"}, "notes_on_the_results": {"notes": ["The plasma frequency is 0.38 eV in the ab plane and 0.05 along c, with a root mean square of 0.31.", "The resistivity times λ is 230 × 10⁻¹⁶ Ω m² in the ab plane and 4900 along c, with a harmonic mean of 336. A product of over 999 isn't given as a value, since it is only rough, and the k-mesh's noise can make it far too low.", "The mean plasma frequency is 0.31 eV for the majority spin and 0.00 eV for the minority spin, which add in squares. In these sums the two spins have 0.17 and 0.00 states per eV and atom. With one relaxation time, the current's spin polarisation is 100%, in favour of the majority spin.", "A plasma frequency under 0.2 eV may be mostly the k-mesh's noise.", "The remaining notes are on the crystal's structure and ground state.", "The crystal lies 32 meV per atom above another structure of this formula, one from our own calculations in space group R3m.", "The Fe ions lie on a symmetry axis and, by a rough count from the net moment, may have their d level partly filled, and no run started from a Jahn–Teller distortion that alternates from ion to ion. So r²SCAN+U could have missed a gap that needs such a distortion, or an order of the orbitals or charges.", "The ground state's Fermi level lies about 0.1 eV below a gap of about 0.5 eV, with 1 hole between them for every 30 atoms.", "The crystal comes out as a metal with its U, which suits insulators: a U favours moments, and an order of charges or orbitals that would open a gap can be missed."]}, "run_times": {"this_property": ["r²SCAN+U single point with band energies, 5 runs (30 atoms, 288 k-points, spin-polarised): from 1.7 min (bands at 31 k-points) to 4.8 min (bands at 320 k-points) on 16 vCPUs (AMD EPYC), summing to 17 min.", "BoltzTraP2, band interpolation and Boltzmann transport, 3 runs (30 atoms, 4 bands): from 2 s (31 irreducible k-points) to 2 s (183 irreducible k-points) on 4 vCPUs, summing to 6 s.", "Together these used 4.4 vCPU-hours."]}}